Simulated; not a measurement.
{"formula": "Cu8Zn3Si", "space_group": "P1", "property": "electric field gradients and quadrupole couplings", "method": {"name": "r²SCAN", "program": "dft", "known_error": "In our tests on 74 crystals, 83 quadrupole couplings of various elements lay typically 10% from the measured ones, and within 25% four times in five, though small ones can be far off."}, "notes": ["The gradients are for atoms at rest. Vzz is the tensor's principal value of largest size. A coupling is the size of eQVzz/h, for the isotope's tabulated quadrupole moment Q (Stone, IAEA, INDC(NDS)-0833, 2021). A site's number counts its element's sites in the structure's order."], "caution": "Some of these results are doubtful; see the notes after them.", "values": {"sites": {"Cu1": {"Vzz_1e21_V_per_m2": 1.4, "asymmetry": 0.39, "Vzz_axis": "at 87° to its shortest bond (to Zn)", "isotope": "63Cu", "quadrupole_coupling_size_MHz": 7.42, "highest_NQR_line_MHz": 3.8}, "Cu2": {"Vzz_1e21_V_per_m2": -1.16, "asymmetry": 0.8, "Vzz_axis": "at 62° to its shortest bond (to Si)", "isotope": "63Cu", "quadrupole_coupling_size_MHz": 6.16, "highest_NQR_line_MHz": 3.39}, "Cu3": {"Vzz_1e21_V_per_m2": -1.62, "asymmetry": 0.86, "Vzz_axis": "at 83° to its shortest bond (to Cu)", "isotope": "63Cu", "quadrupole_coupling_size_MHz": 8.64, "highest_NQR_line_MHz": 4.83}, "Cu4": {"Vzz_1e21_V_per_m2": 2.25, "asymmetry": 0.87, "Vzz_axis": "towards a neighbouring Si", "isotope": "63Cu", "quadrupole_coupling_size_MHz": 12.0, "highest_NQR_line_MHz": 6.71}, "Cu5": {"Vzz_1e21_V_per_m2": 1.75, "asymmetry": 0.42, "Vzz_axis": "at 75° to its shortest bond (to Zn)", "isotope": "63Cu", "quadrupole_coupling_size_MHz": 9.3, "highest_NQR_line_MHz": 4.79}, "Cu6": {"Vzz_1e21_V_per_m2": -0.84, "asymmetry": 0.92, "Vzz_axis": "at 74° to its shortest bond (to Si)", "isotope": "63Cu", "quadrupole_coupling_size_MHz": 4.48, "highest_NQR_line_MHz": 2.54}, "Cu7": {"Vzz_1e21_V_per_m2": -0.95, "asymmetry": 0.82, "Vzz_axis": "at 71° to its shortest bond (to Cu)", "isotope": "63Cu", "quadrupole_coupling_size_MHz": 5.06, "highest_NQR_line_MHz": 2.8}, "Cu8": {"Vzz_1e21_V_per_m2": -1.26, "asymmetry": 0.5, "Vzz_axis": "at 88° to its shortest bond (to Si)", "isotope": "63Cu", "quadrupole_coupling_size_MHz": 6.7, "highest_NQR_line_MHz": 3.49}, "Zn1": {"Vzz_1e21_V_per_m2": 1.49, "asymmetry": 0.95, "isotope": "67Zn", "quadrupole_coupling_size_MHz": 4.39, "highest_NQR_line_MHz": 1.17}, "Zn2": {"Vzz_1e21_V_per_m2": -0.84, "asymmetry": 0.98, "isotope": "67Zn", "quadrupole_coupling_size_MHz": 2.48, "highest_NQR_line_MHz": 0.659}, "Zn3": {"Vzz_1e21_V_per_m2": 1.73, "asymmetry": 0.03, "isotope": "67Zn", "quadrupole_coupling_size_MHz": 5.1, "highest_NQR_line_MHz": 1.53}, "Si": {"Vzz_1e21_V_per_m2": 0.56, "asymmetry": 0.67}}}, "structure": {"cell": {"a": 4.425, "b": 5.102, "c": 6.854, "alpha": 78.88, "beta": 78.31, "gamma": 73.7}, "sites": [["Cu", "1a", 0, 0, 0], ["Cu", "1a", 0.0065, 0.1636, 0.3393], ["Cu", "1a", 0.0175, 0.8327, 0.6656], ["Cu", "1a", 0.5006, 0.4981, 0.4985], ["Cu", "1a", 0.508, 0.3234, 0.1744], ["Cu", "1a", 0.5107, 0.6639, 0.83], ["Cu", "1a", 0.5131, 0.1612, 0.8302], ["Cu", "1a", 0.9872, 0.6714, 0.3352], ["Zn", "1a", 0.0058, 0.3356, 0.6679], ["Zn", "1a", 0.0164, 0.4945, 0.0051], ["Zn", "1a", 0.4903, 0.8303, 0.1622], ["Si", "1a", 0.5207, 0.9923, 0.5058]], "relaxed_in": "r²SCAN", "starting_structure": "a calculated one from the Alexandria database"}, "ground_state": {"method": "r²SCAN", "program": "dft", "energy_above_hull_meV_per_atom": 27, "magnetic_order": "none"}, "notes_on_the_results": {"notes": ["At Cu1, a coarser mesh of k-points changes the gradient by 9%.", "At Cu2, a coarser mesh of k-points changes the gradient by 10%.", "At Cu3, a coarser mesh of k-points changes the gradient by 8%.", "At Cu4, a coarser mesh of k-points changes the gradient by 6%.", "At Cu5, a coarser mesh of k-points changes the gradient by 5%.", "At Cu6, a coarser mesh of k-points changes the gradient by 12%.", "At Cu7, a coarser mesh of k-points changes the gradient by 10%.", "At Cu8, a coarser mesh of k-points changes the gradient by 14%.", "By Löwdin's projections, Cu3's d orbitals hold 9.78 electrons, and dxy + dx²−y² − (dxz + dyz)/2 − dz² is −0.02, with z along the axis of Vzz; Cu4's d orbitals hold 9.77 electrons, and dxy + dx²−y² − (dxz + dyz)/2 − dz² is +0.05, with z along the axis of Vzz; Cu5's d orbitals hold 9.79 electrons, and dxy + dx²−y² − (dxz + dyz)/2 − dz² is +0.01, with z along the axis of Vzz. These counts move charge from anions to cations, so they compare only between sites with like neighbours, and to about 0.03 electron. A positive imbalance makes Vzz more positive, but uneven p orbitals, which aren't counted, often outweigh it.", "At Zn1, Zn2, Zn3 and Si, a coarser mesh of k-points may change the gradient by up to a quarter, or by 0.04 × 10²¹ V/m² where it is small.", "Where the asymmetry is near 1, Vzz's sign and axis say little."]}, "run_times": {"this_property": ["r²SCAN single point with electric field gradients, 2 runs (12 atoms): 48 s (660 k-points) and 1.8 min (1,456 k-points) on 16 vCPUs (AMD EPYC).", "r²SCAN single point (12 atoms, 660 k-points): 67 s on 16 vCPUs (AMD EPYC).", "Together these used 59 vCPU-minutes."]}}